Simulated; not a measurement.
{"material": "amorphous SiO₂/largely crystalline HfO₂ with an oxide layer of 75% Sc and 25% Sm", "family": "dipole layers between amorphous silica and largely crystalline hafnia", "design": {"dopant": "Sm", "codopant": "Sc", "share": 75}, "added_cations_1e14_per_cm2": {"Sc": 5.44, "Sm": 1.81}, "method": "Learned potentials made this structure. NEP89 quenched the two films, and PET-MAD relaxed them, and then, with every mass set to 25 u, melted the middle of the stack at 5000 K, held it at 3200 K for 4.5 ps, cooled it to 1400 K in 9 ps and then to 100 K, and relaxed it. r²SCAN in our DFT code at 500 eV (PAW, Γ point, dipole correction) then relaxed it for up to 12 steps, towards 0.12 eV/Å. Atoms tagged 0 stayed where the potentials put them, and those tagged 2 moved as one body. The undoped stacks' and crystalline oxides' values were calculated beforehand in our DFT code, with the same PAW files. A threshold shift is the vacuum step of a blank, which is the same stack with a layer of HfO₂, less this stack's. The learned potential is poor for open 4f shells, so it melted Y in place of Sm, and only the DFT relaxation tells the two apart. There Sm is trivalent, with its 4f electrons held in the core, so their levels are left out of the gap.", "check_against_measurements": "This method missed its check: for six elements, differences between mean shifts were 0.32 V off, where 0.25 was allowed and predicting no change gives 0.44. That supports a large change's direction, and not its size. The other quantities are unchecked. Measured with Sc alone, in other stacks: −0.05 V for a whole film of its oxide, with fixed charge taken out (Adachi et al., ECS Transactions 11(4), 157, 2007). No measured shift was compared for Sm.", "limits": "There is no silicon channel, gate metal or fixed charge, and the layer was put at the interface by hand. The potentials have no explicit long-range electrostatics. PET-MAD's energies favour large dipoles more than r²SCAN's do, so it probably exaggerates differences between layers. The slab's free faces can set its gap. The melt's height is fixed by an assumed volume for each oxide, which the added thickness mostly repeats.", "note": "This is one small glass. Its step scatters from glass to glass by 0.6 to 1.2 V, depending on the layer, so only the mean of many is a prediction. A state's shares are as our DFT code divides it among the atoms, and another division would give other shares.", "caution": "Some of these results are doubtful; see the notes after them.", "zero_of_the_shifts": "The blank only adds HfO₂ to HfO₂, which should shift nothing, yet its vacuum step lies 0.26 ± 0.05 V from that of the stack with no layer, for an unknown cause. So the zero of these shifts is unsure by about that much, and those from the blank were mostly more negative than the measured ones. This layer's mean shift is negative from the blank and positive from the stack with no layer, so the calculation doesn't show which way it moves a threshold.", "threshold_shift_of_all_cells_V": {"mean": -0.193, "standard_error": 0.064, "cells": 128, "mean_from_the_stack_with_no_layer": 0.072}, "r2SCAN": {"vacuum_step_hafnia_less_silica_eV": -0.262, "slab_gap_eV": 4.052, "highest_filled_state_shares": {"Si": 0.0, "O": 0.94, "Hf": 0.03, "Sc": 0.02, "Sm": 0.01}, "lowest_empty_state_shares": {"Si": 0.0, "O": 0.41, "Hf": 0.51, "Sc": 0.08, "Sm": 0.0}, "threshold_shift_V": -1.265, "largest_force_left_eV_per_angstrom": 0.093, "dopants": {"Sc": {"effective_coordination_number": 4.9, "oxygen_bond_angstrom": 2.079, "share_of_its_oxygens_on_Si": 0.32, "share_of_its_oxygens_on_Hf": 0.76}, "Sm": {"effective_coordination_number": 6.18, "oxygen_bond_angstrom": 2.378, "share_of_its_oxygens_on_Si": 0.08, "share_of_its_oxygens_on_Hf": 0.92}}, "Si_O_Si_bridges": 43, "oxygens_on_one_Si": 10, "O_O_bonds": 0}, "structure_from_the_learned_potentials": {"cell_angstrom": [10.5, 10.5, 29.0], "elements": "Si Si O O Si O Si O Si Si O O O O O O Si O O Si O O Si O O O O O Si O O O O Si O O Si Si O O Si O Si Si O O Si Si O O O O O O Si O O O O O O O Si O O Si O Si Si O O Si O O O Hf Hf O Hf Hf O Hf Hf O O O O O O Hf O O O O O O O O O Hf Hf O O O Hf Hf O O O Hf O O O O Hf O Hf O O Hf Hf O Hf Hf Hf Hf O O O O O Hf O Hf O O O O O Hf O O O Hf O Sc Sc O O O O O Sm Sc O O O Sm Sc Sc O O O Sc", "tags": "10101111000111100010000110110000000110011110001110101001110001100001000111221222111212212211122122212112111212222121112212112121112222112121112211111111111111111111", "positions_angstrom": [[7.391, 2.072, 12.357], [3.743, 7.962, 6.201], [8.564, 3.176, 12.365], [6.683, 7.696, 8.096], [8.297, 4.642, 13.048], [1.164, 7.769, 9.559], [7.132, 8.556, 13.851], [2.745, 5.65, 9.304], [7.82, 4.75, 7.254], [2.595, 2.684, 7.53], [5.491, 1.182, 6.367], [1.341, 0.789, 13.361], [3.782, 7.721, 15.544], [6.144, 9.654, 14.518], [6.607, 9.718, 10.01], [7.615, 5.301, 8.772], [2.109, 6.927, 8.51], [10.08, 1.79, 8.367], [6.056, 6.857, 10.507], [6.416, 6.373, 8.98], [4.412, 10.348, 8.329], [3.906, 3.559, 7.85], [4.159, 0.345, 6.793], [4.611, 5.77, 12.474], [6.307, 7.176, 13.506], [9.396, 4.462, 7.09], [0.702, 1.722, 11.004], [4.532, 0.844, 10.583], [6.806, 7.455, 6.484], [1.114, 6.364, 7.378], [6.284, 1.548, 8.864], [2.072, 2.208, 8.967], [2.573, 7.153, 5.349], [4.028, 4.717, 8.97], [5.128, 5.672, 8.318], [7.994, 0.854, 11.469], [10.45, 8.86, 9.351], [6.64, 1.864, 7.298], [7.368, 5.939, 6.228], [0.989, 9.603, 15.578], [7.892, 9.798, 11.031], [7.284, 5.3, 11.97], [0.827, 0.574, 14.913], [9.496, 8.738, 6.556], [3.752, 9.564, 5.901], [1.523, 3.654, 6.857], [1.536, 2.056, 12.364], [0.762, 1.354, 9.421], [4.293, 3.802, 10.325], [0.493, 5.216, 5.161], [2.549, 5.594, 14.073], [6.892, 3.44, 7.021], [8.428, 8.703, 14.867], [9.544, 8.254, 8.117], [1.056, 6.641, 5.786], [9.61, 5.566, 13.127], [9.291, 9.197, 10.453], [0.813, 10.242, 9.219], [3.296, 7.754, 7.765], [2.926, 1.389, 6.64], [8.011, 1.134, 6.901], [7.608, 8.953, 12.356], [4.536, 2.362, 11.091], [10.473, 7.84, 5.604], [5.292, 7.533, 5.868], [9.605, 1.288, 6.873], [10.063, 10.273, 6.491], [5.505, 0.255, 9.441], [0.107, 3.94, 6.153], [7.954, 8.522, 6.014], [10.096, 2.412, 5.764], [6.056, 6.302, 12.056], [8.906, 5.471, 19.485], [6.019, 8.964, 20.257], [1.92, 4.09, 22.022], [8.639, 0.589, 23.404], [4.202, 8.373, 19.492], [4.638, 7.595, 21.829], [3.393, 0.591, 23.413], [6.054, 2.341, 22.303], [5.533, 8.124, 17.826], [10.106, 7.426, 19.586], [6.592, 1.59, 18.136], [9.89, 4.093, 21.818], [5.43, 1.718, 16.336], [9.889, 0.592, 21.822], [4.689, 2.345, 23.78], [5.929, 5.61, 19.914], [4.638, 0.595, 21.826], [0.806, 5.841, 22.304], [10.189, 3.92, 15.469], [9.704, 0.862, 14.99], [7.835, 0.306, 19.283], [9.887, 7.592, 21.819], [1.919, 7.593, 22.024], [10.353, 0.585, 17.919], [9.937, 2.344, 23.778], [7.497, 9.342, 23.828], [7.496, 5.837, 23.833], [6.248, 3.523, 15.633], [6.053, 9.341, 22.306], [3.84, 3.433, 18.658], [6.148, 2.421, 20.121], [2.246, 2.342, 23.839], [7.116, 9.01, 18.592], [7.75, 0.479, 15.252], [3.071, 5.16, 16.736], [2.247, 9.342, 23.838], [8.754, 7.977, 18.159], [3.391, 7.592, 23.415], [7.168, 0.591, 22.012], [4.639, 4.099, 21.828], [1.918, 0.592, 22.025], [0.142, 9.4, 20.08], [0.806, 2.341, 22.307], [2.904, 9.739, 20.033], [0.581, 5.148, 14.359], [6.514, 3.737, 17.921], [9.938, 9.338, 23.778], [8.642, 7.588, 23.405], [0.001, 4.086, 19.615], [7.495, 2.339, 23.827], [9.674, 0.862, 19.727], [4.694, 5.141, 18.189], [0.805, 9.341, 22.307], [2.429, 7.079, 16.893], [7.169, 4.091, 22.013], [2.55, 1.198, 18.102], [4.645, 3.842, 14.432], [0.789, 7.893, 17.985], [7.165, 7.589, 22.02], [3.391, 4.091, 23.414], [9.937, 5.839, 23.775], [8.642, 4.089, 23.403], [0.828, 5.884, 20.152], [5.128, 0.28, 18.56], [4.688, 5.842, 23.79], [7.958, 2.116, 16.5], [2.245, 5.842, 23.834], [7.306, 4.189, 19.719], [8.855, 2.788, 19.231], [0.64, 6.765, 15.673], [4.69, 9.344, 23.784], [6.051, 5.839, 22.311], [7.532, 4.447, 14.447], [4.49, 6.054, 14.792], [1.608, 9.97, 18.43], [1.445, 1.806, 15.767], [0.711, 2.258, 20.254], [5.614, 5.36, 16.342], [3.122, 8.926, 17.645], [7.012, 1.703, 13.884], [4.762, 9.762, 16.436], [2.522, 2.958, 17.165], [0.762, 3.617, 17.875], [1.32, 3.52, 13.007], [3.209, 2.284, 12.075], [3.784, 1.432, 19.842], [10.026, 2.398, 16.648], [10.057, 8.3, 16.222], [7.04, 10.19, 16.951], [3.43, 6.628, 18.809], [5.963, 2.622, 11.778], [3.389, 4.249, 12.971]]}, "structure_after_r2SCAN": {"cell_angstrom": [10.5, 10.5, 29.0], "elements": "Si Si O O Si O Si O Si Si O O O O O O Si O O Si O O Si O O O O O Si O O O O Si O O Si Si O O Si O Si Si O O Si Si O O O O O O Si O O O O O O O Si O O Si O Si Si O O Si O O O Hf Hf O Hf Hf O Hf Hf O O O O O O Hf O O O O O O O O O Hf Hf O O O Hf Hf O O O Hf O O O O Hf O Hf O O Hf Hf O Hf Hf Hf Hf O O O O O Hf O Hf O O O O O Hf O O O Hf O Sc Sc O O O O O Sm Sc O O O Sm Sc Sc O O O Sc", "tags": "10101111000111100010000110110000000110011110001110101001110001100001000111221222111212212211122122212112111212222121112212112121112222112121112211111111111111111111", "positions_angstrom": [[7.379, 2.132, 12.342], [3.743, 7.962, 6.201], [8.544, 3.242, 12.303], [6.683, 7.696, 8.096], [8.296, 4.712, 12.992], [1.166, 7.775, 9.552], [7.105, 8.613, 13.821], [2.744, 5.649, 9.292], [7.82, 4.75, 7.254], [2.595, 2.684, 7.53], [5.491, 1.182, 6.367], [1.325, 0.785, 13.34], [3.683, 7.801, 15.469], [6.132, 9.762, 14.408], [6.623, 9.732, 10.007], [7.615, 5.301, 8.772], [2.109, 6.927, 8.51], [10.08, 1.79, 8.367], [6.042, 6.906, 10.477], [6.416, 6.373, 8.98], [4.412, 10.348, 8.329], [3.906, 3.559, 7.85], [4.159, 0.345, 6.793], [4.596, 5.806, 12.407], [6.254, 7.249, 13.469], [9.396, 4.462, 7.09], [0.687, 1.721, 10.994], [4.538, 0.841, 10.588], [6.806, 7.455, 6.484], [1.114, 6.364, 7.378], [6.284, 1.548, 8.864], [2.072, 2.208, 8.967], [2.573, 7.153, 5.349], [4.028, 4.717, 8.97], [5.128, 5.672, 8.318], [7.974, 0.876, 11.496], [10.46, 8.873, 9.346], [6.64, 1.864, 7.298], [7.368, 5.939, 6.228], [0.941, 9.672, 15.6], [7.905, 9.826, 11.034], [7.288, 5.389, 11.922], [0.783, 0.622, 14.892], [9.496, 8.738, 6.556], [3.752, 9.564, 5.901], [1.523, 3.654, 6.857], [1.519, 2.066, 12.361], [0.764, 1.352, 9.42], [4.259, 3.791, 10.316], [0.493, 5.216, 5.161], [2.514, 5.644, 13.971], [6.892, 3.44, 7.021], [8.369, 8.749, 14.871], [9.544, 8.254, 8.117], [1.056, 6.641, 5.786], [9.617, 5.628, 13.035], [9.308, 9.264, 10.428], [0.837, 10.245, 9.182], [3.296, 7.754, 7.765], [2.926, 1.389, 6.64], [8.011, 1.134, 6.901], [7.664, 8.936, 12.333], [4.518, 2.359, 11.098], [10.473, 7.84, 5.604], [5.292, 7.533, 5.868], [9.605, 1.288, 6.873], [10.063, 10.273, 6.491], [5.507, 0.255, 9.448], [0.107, 3.94, 6.153], [7.954, 8.522, 6.014], [10.096, 2.412, 5.764], [6.037, 6.359, 12.032], [8.896, 5.606, 19.42], [5.992, 9.095, 20.19], [1.907, 4.216, 21.955], [8.627, 0.715, 23.337], [4.157, 8.473, 19.447], [4.626, 7.72, 21.762], [3.38, 0.717, 23.347], [6.041, 2.466, 22.236], [5.467, 8.262, 17.771], [10.048, 7.523, 19.53], [6.515, 1.718, 18.108], [9.878, 4.219, 21.751], [5.318, 1.912, 16.327], [9.877, 0.718, 21.755], [4.676, 2.47, 23.713], [5.914, 5.735, 19.84], [4.626, 0.72, 21.759], [0.794, 5.967, 22.237], [10.144, 3.996, 15.384], [9.666, 0.912, 14.936], [7.812, 0.446, 19.189], [9.875, 7.718, 21.752], [1.906, 7.719, 21.957], [10.327, 0.722, 17.859], [9.924, 2.469, 23.711], [7.484, 9.468, 23.761], [7.484, 5.963, 23.766], [6.233, 3.638, 15.598], [6.041, 9.467, 22.239], [3.806, 3.559, 18.554], [6.146, 2.56, 20.062], [2.234, 2.467, 23.772], [7.05, 9.146, 18.512], [7.725, 0.55, 15.211], [3.058, 5.263, 16.632], [2.235, 9.468, 23.771], [8.687, 8.095, 18.101], [3.379, 7.717, 23.349], [7.156, 0.717, 21.945], [4.626, 4.224, 21.761], [1.906, 0.717, 21.959], [0.083, 9.524, 20.0], [0.793, 2.466, 22.24], [2.819, 9.809, 19.978], [0.56, 5.222, 14.294], [6.515, 3.882, 17.864], [9.925, 9.463, 23.711], [8.63, 7.713, 23.338], [0.009, 4.199, 19.536], [7.483, 2.464, 23.76], [9.64, 0.982, 19.664], [4.682, 5.259, 18.114], [0.792, 9.466, 22.24], [2.378, 7.161, 16.842], [7.156, 4.217, 21.946], [2.562, 1.239, 17.925], [4.612, 3.925, 14.39], [0.714, 7.961, 17.924], [7.153, 7.715, 21.953], [3.379, 4.217, 23.348], [9.925, 5.964, 23.708], [8.629, 4.214, 23.336], [0.804, 6.009, 20.084], [5.078, 0.402, 18.546], [4.676, 5.968, 23.723], [7.905, 2.21, 16.439], [2.233, 5.968, 23.768], [7.3, 4.327, 19.655], [8.864, 2.93, 19.189], [0.595, 6.819, 15.615], [4.678, 9.469, 23.717], [6.039, 5.964, 22.244], [7.523, 4.544, 14.385], [4.416, 6.139, 14.742], [1.541, 10.05, 18.354], [1.398, 1.893, 15.68], [0.743, 2.372, 20.175], [5.598, 5.486, 16.267], [3.045, 8.979, 17.619], [6.995, 1.811, 13.872], [4.602, 9.982, 16.355], [2.531, 3.038, 17.045], [0.763, 3.711, 17.794], [1.292, 3.536, 12.972], [3.19, 2.277, 12.07], [3.635, 1.601, 19.839], [9.984, 2.507, 16.598], [9.99, 8.326, 16.209], [6.943, 10.332, 16.885], [3.407, 6.716, 18.743], [5.954, 2.655, 11.739], [3.37, 4.287, 12.92]]}, "notes_on_the_results": {"known_limit": "Where our DFT code holds a lanthanide's 4f shell in the core, it uses pslibrary's PAW files with an added f projector. That projector was set by agreement with VASP, so a repeat in VASP isn't wholly independent. "}, "run_times": ["melt and quench of 2 cells with the learned potential PET-MAD, 64 runs (164 atoms): 2,531 to 5,647 s each on 4 vCPUs (AMD EPYC, Intel Xeon).", "r²SCAN relaxation in our DFT code, 128 runs (164 atoms): 131 to 772 s each on 16 vCPUs (AMD EPYC, Intel Xeon).", "HSE06 single point in our DFT code, 4 runs (164 atoms): 539 to 1,003 s each on 16 vCPUs (AMD EPYC, Intel Xeon)."]}